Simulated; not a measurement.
{"material": "Tl in Au", "family": "solutes and stacking faults in silver and gold", "design": {"metal": "Au", "solute": "Tl"}, "subject": "A solute's effect on the intrinsic stacking fault of an fcc metal", "method": "The DFT code: r²SCAN with PAW at 420 eV and Gaussian smearing of 0.2 eV, extrapolated to none. Periodic stacks of six close-packed layers of four atoms, with and without an intrinsic fault, have their atoms relaxed in a fixed cell, on a mesh of 15×15×5 k-points, or 17×17×6 in Cu. A solute's volume comes from the stress in a cube of 108 atoms, which the learned potential PET-OMat relaxes first. It has 6×6×6 k-points, or 3×3×3 where a solute off centre leaves too little symmetry, which moved three solutes' volumes by 0.3 to 0.8 Å³. Solutes from Ti to Co, Nb to Ru and Ta to Os are given a starting spin. If PET-OMat finds that a rattle lowers any stack with the solute, all four start from its rattled minima. Those stacks, and the ones with spin in Ag or Au, have 11×11×4 k-points, or 13×13×5 in Cu.", "check_against_measurements": {"summary": "Six pure metals' faults were compared with the medians of electron microscopy's values (among them Cockayne 1971, Stobbs 1971, Jenkins 1972, Carter 1977, Mills 1989 and Balk 2001), and the ratio between two of them was about 30% off. Five solutes' slopes were 1.6 mJ/m² off for each at.%, against 2.7 for predicting no change: Sn in Ag (Ruff 1967), and in Cu, where ours were all steeper, Al (Carter 1977 and others), Mn (Phil. Mag. A 56, 161, 1987), Zn (Howie 1961) and Ge (J. Phys. Soc. Japan 18 Suppl. II, 118, 1963), the last two being single alloys of 8 to 10 at.% that we set against other studies' pure Cu. A sixth, Mg in Al (Kritzinger 1967), whose measured change is within its own error, was missed by 36. Those slopes took the pure metal as the zero. After tests in thicker stacks the third layer replaced it, and the same five are then 0.95 mJ/m² off, which is no fresh test. Differences between solutes were tested only within Cu, while nothing checks a solute in Au or the added volume.", "properties": {"slope of the stacking-fault energy": {"bar": "missed, with an error of 1.6 mJ/m² on five solutes in Cu and Ag, which is just at the bar and beats the 2.7 of predicting no change, though counting an imprecise measurement in Al would make both about 15, and the slope's zero has since been changed", "least_change_taken_as_resolved": "2.4 mJ/m² per at.%"}}}, "limits": "All is at 0 K. The solute takes the place of a metal atom and lies at random, so it doesn't gather at the fault, and whether it would dissolve or precipitate isn't tested. Each solute has six images of itself two bond lengths away in its layer, with their spins parallel. The third layer is the slope's zero, which leaves out whatever the solute does from afar, as by swelling the lattice. For six solutes in Cu, five of them picked since their third layer lay far from the pure metal's value, stacks of twelve layers gave slopes within 1.0 mJ/m² of these with their own farthest layer as the zero, and within 2.6 with the pure metal as the zero. All four slopes that were checked in Cu were 0.4 to 1.2 mJ/m² too negative, so the sign of a slope smaller than that is unsure. A solute with spin starts from one state in each cell, and no lower one is sought. In the DFT code, another start lowered the unrelaxed stack with the solute beside the fault by 0.04 to 0.06 eV for Ti in Ag, by 0.02 for V in Au, and by under 0.01 for six other pairs. There 0.01 eV is 0.4 mJ/m² in the slope, so the sign of Ti's in Ag is unsure.", "values": [{"property": "volume that one dissolved atom adds", "value": 6.895, "unit": "Å³"}, {"property": "stacking-fault energy of the pure metal", "value": 32.428, "unit": "mJ/m²"}, {"property": "slope of the stacking-fault energy", "value": -4.287, "unit": "mJ/m² per at.%"}], "report": "Au is fcc here, with a = 4.124 Å and a bulk modulus of 153 GPa.\nIn the grain, Tl (in place of one Au, 12 neighbours at 2.97 Å and the next at 4.12) changes the volume by +6.89 Å³, or +39% of one Au atom's. The learned potential PET-OMat relaxed that cell, and r²SCAN's forces on it were too small to ask for a further step.\nAt 0 K, the intrinsic stacking fault of pure Au costs 32.4 mJ/m². With Tl as a quarter of the first, second or third layer from the fault, it costs -5.4, 18.7 or 33.4. In so thin a stack the solute's images can shift all three alike, so the third is taken as the zero. A random solution has the first two's differences from it on both sides of the fault, so each at.% changes the fault's energy by -4.29 mJ/m².", "cells": [{"cell": "clean grain", "dft_version": "0.2.0", "k_mesh": [6, 6, 6], "energy_eV": -1421658.4147126144, "stress_GPa": [[-0.0061, 0.0, 0.0], [0.0, -0.0061, 0.0], [0.0, 0.0, -0.0061]], "total_site_moment_bohr_magnetons": 0.0, "start_made_by": "the ideal lattice", "start_angstrom": {"symbols": ["Au", "Au", "Au", "Au", "Au", "Au", "Au", "Au", "Au", "Au", "Au", "Au", "Au", "Au", "Au", "Au", "Au", "Au", "Au", "Au", "Au", "Au", "Au", "Au", "Au", "Au", "Au", "Au", "Au", "Au", "Au", "Au", "Au", "Au", "Au", "Au", "Au", "Au", "Au", "Au", "Au", "Au", "Au", "Au", "Au", "Au", "Au", "Au", "Au", "Au", "Au", "Au", "Au", "Au", "Au", "Au", "Au", "Au", "Au", "Au", "Au", "Au", "Au", "Au", "Au", "Au", "Au", "Au", "Au", "Au", "Au", "Au", "Au", "Au", "Au", "Au", "Au", "Au", "Au", "Au", "Au", "Au", "Au", "Au", "Au", "Au", "Au", "Au", "Au", "Au", "Au", "Au", "Au", "Au", "Au", "Au", "Au", "Au", "Au", "Au", "Au", "Au", "Au", "Au", "Au", "Au", "Au", "Au"], "cell": [[12.3729, 0.0, 0.0], [0.0, 12.3729, 0.0], [0.0, 0.0, 12.3729]], "positions": [[0.0, 0.0, 0.0], [0.0, 2.06215, 2.06215], [2.06215, 0.0, 2.06215], [2.06215, 2.06215, 0.0], [0.0, 0.0, 4.1243], [0.0, 2.06215, 6.18645], [2.06215, 0.0, 6.18645], [2.06215, 2.06215, 4.1243], [0.0, 0.0, 8.2486], [0.0, 2.06215, 10.31075], [2.06215, 0.0, 10.31075], [2.06215, 2.06215, 8.2486], [0.0, 4.1243, 0.0], [0.0, 6.18645, 2.06215], [2.06215, 4.1243, 2.06215], [2.06215, 6.18645, 0.0], [0.0, 4.1243, 4.1243], [0.0, 6.18645, 6.18645], [2.06215, 4.1243, 6.18645], [2.06215, 6.18645, 4.1243], [0.0, 4.1243, 8.2486], [0.0, 6.18645, 10.31075], [2.06215, 4.1243, 10.31075], [2.06215, 6.18645, 8.2486], [0.0, 8.2486, 0.0], [0.0, 10.31075, 2.06215], [2.06215, 8.2486, 2.06215], [2.06215, 10.31075, 0.0], [0.0, 8.2486, 4.1243], [0.0, 10.31075, 6.18645], [2.06215, 8.2486, 6.18645], [2.06215, 10.31075, 4.1243], [0.0, 8.2486, 8.2486], [0.0, 10.31075, 10.31075], [2.06215, 8.2486, 10.31075], [2.06215, 10.31075, 8.2486], [4.1243, 0.0, 0.0], [4.1243, 2.06215, 2.06215], [6.18645, 0.0, 2.06215], [6.18645, 2.06215, 0.0], [4.1243, 0.0, 4.1243], [4.1243, 2.06215, 6.18645], [6.18645, 0.0, 6.18645], [6.18645, 2.06215, 4.1243], [4.1243, 0.0, 8.2486], [4.1243, 2.06215, 10.31075], [6.18645, 0.0, 10.31075], [6.18645, 2.06215, 8.2486], [4.1243, 4.1243, 0.0], [4.1243, 6.18645, 2.06215], [6.18645, 4.1243, 2.06215], [6.18645, 6.18645, 0.0], [4.1243, 4.1243, 4.1243], [4.1243, 6.18645, 6.18645], [6.18645, 4.1243, 6.18645], [6.18645, 6.18645, 4.1243], [4.1243, 4.1243, 8.2486], [4.1243, 6.18645, 10.31075], [6.18645, 4.1243, 10.31075], [6.18645, 6.18645, 8.2486], [4.1243, 8.2486, 0.0], [4.1243, 10.31075, 2.06215], [6.18645, 8.2486, 2.06215], [6.18645, 10.31075, 0.0], [4.1243, 8.2486, 4.1243], [4.1243, 10.31075, 6.18645], [6.18645, 8.2486, 6.18645], [6.18645, 10.31075, 4.1243], [4.1243, 8.2486, 8.2486], [4.1243, 10.31075, 10.31075], [6.18645, 8.2486, 10.31075], [6.18645, 10.31075, 8.2486], [8.2486, 0.0, 0.0], [8.2486, 2.06215, 2.06215], [10.31075, 0.0, 2.06215], [10.31075, 2.06215, 0.0], [8.2486, 0.0, 4.1243], [8.2486, 2.06215, 6.18645], [10.31075, 0.0, 6.18645], [10.31075, 2.06215, 4.1243], [8.2486, 0.0, 8.2486], [8.2486, 2.06215, 10.31075], [10.31075, 0.0, 10.31075], [10.31075, 2.06215, 8.2486], [8.2486, 4.1243, 0.0], [8.2486, 6.18645, 2.06215], [10.31075, 4.1243, 2.06215], [10.31075, 6.18645, 0.0], [8.2486, 4.1243, 4.1243], [8.2486, 6.18645, 6.18645], [10.31075, 4.1243, 6.18645], [10.31075, 6.18645, 4.1243], [8.2486, 4.1243, 8.2486], [8.2486, 6.18645, 10.31075], [10.31075, 4.1243, 10.31075], [10.31075, 6.18645, 8.2486], [8.2486, 8.2486, 0.0], [8.2486, 10.31075, 2.06215], [10.31075, 8.2486, 2.06215], [10.31075, 10.31075, 0.0], [8.2486, 8.2486, 4.1243], [8.2486, 10.31075, 6.18645], [10.31075, 8.2486, 6.18645], [10.31075, 10.31075, 4.1243], [8.2486, 8.2486, 8.2486], [8.2486, 10.31075, 10.31075], [10.31075, 8.2486, 10.31075], [10.31075, 10.31075, 8.2486]]}, "relaxed_by_dft_angstrom": {"symbols": ["Au", "Au", "Au", "Au", "Au", "Au", "Au", "Au", "Au", "Au", "Au", "Au", "Au", "Au", "Au", "Au", "Au", "Au", "Au", "Au", "Au", "Au", "Au", "Au", "Au", "Au", "Au", "Au", "Au", "Au", "Au", "Au", "Au", "Au", "Au", "Au", "Au", "Au", "Au", "Au", "Au", "Au", "Au", "Au", "Au", "Au", "Au", "Au", "Au", "Au", "Au", "Au", "Au", "Au", "Au", "Au", "Au", "Au", "Au", "Au", "Au", "Au", "Au", "Au", "Au", "Au", "Au", "Au", "Au", "Au", "Au", "Au", "Au", "Au", "Au", "Au", "Au", "Au", "Au", "Au", "Au", "Au", "Au", "Au", "Au", "Au", "Au", "Au", "Au", "Au", "Au", "Au", "Au", "Au", "Au", "Au", "Au", "Au", "Au", "Au", "Au", "Au", "Au", "Au", "Au", "Au", "Au", "Au"], "cell": [[12.3729, 0.0, 0.0], [0.0, 12.3729, 0.0], [0.0, 0.0, 12.3729]], "positions": [[0.0, 0.0, 0.0], [0.0, 2.06215, 2.06215], [2.06215, 0.0, 2.06215], [2.06215, 2.06215, 0.0], [0.0, 0.0, 4.1243], [0.0, 2.06215, 6.18645], [2.06215, 0.0, 6.18645], [2.06215, 2.06215, 4.1243], [0.0, 0.0, 8.2486], [0.0, 2.06215, 10.31075], [2.06215, 0.0, 10.31075], [2.06215, 2.06215, 8.2486], [0.0, 4.1243, 0.0], [0.0, 6.18645, 2.06215], [2.06215, 4.1243, 2.06215], [2.06215, 6.18645, 0.0], [0.0, 4.1243, 4.1243], [0.0, 6.18645, 6.18645], [2.06215, 4.1243, 6.18645], [2.06215, 6.18645, 4.1243], [0.0, 4.1243, 8.2486], [0.0, 6.18645, 10.31075], [2.06215, 4.1243, 10.31075], [2.06215, 6.18645, 8.2486], [0.0, 8.2486, 0.0], [0.0, 10.31075, 2.06215], [2.06215, 8.2486, 2.06215], [2.06215, 10.31075, 0.0], [0.0, 8.2486, 4.1243], [0.0, 10.31075, 6.18645], [2.06215, 8.2486, 6.18645], [2.06215, 10.31075, 4.1243], [0.0, 8.2486, 8.2486], [0.0, 10.31075, 10.31075], [2.06215, 8.2486, 10.31075], [2.06215, 10.31075, 8.2486], [4.1243, 0.0, 0.0], [4.1243, 2.06215, 2.06215], [6.18645, 0.0, 2.06215], [6.18645, 2.06215, 0.0], [4.1243, 0.0, 4.1243], [4.1243, 2.06215, 6.18645], [6.18645, 0.0, 6.18645], [6.18645, 2.06215, 4.1243], [4.1243, 0.0, 8.2486], [4.1243, 2.06215, 10.31075], [6.18645, 0.0, 10.31075], [6.18645, 2.06215, 8.2486], [4.1243, 4.1243, 0.0], [4.1243, 6.18645, 2.06215], [6.18645, 4.1243, 2.06215], [6.18645, 6.18645, 0.0], [4.1243, 4.1243, 4.1243], [4.1243, 6.18645, 6.18645], [6.18645, 4.1243, 6.18645], [6.18645, 6.18645, 4.1243], [4.1243, 4.1243, 8.2486], [4.1243, 6.18645, 10.31075], [6.18645, 4.1243, 10.31075], [6.18645, 6.18645, 8.2486], [4.1243, 8.2486, 0.0], [4.1243, 10.31075, 2.06215], [6.18645, 8.2486, 2.06215], [6.18645, 10.31075, 0.0], [4.1243, 8.2486, 4.1243], [4.1243, 10.31075, 6.18645], [6.18645, 8.2486, 6.18645], [6.18645, 10.31075, 4.1243], [4.1243, 8.2486, 8.2486], [4.1243, 10.31075, 10.31075], [6.18645, 8.2486, 10.31075], [6.18645, 10.31075, 8.2486], [8.2486, 0.0, 0.0], [8.2486, 2.06215, 2.06215], [10.31075, 0.0, 2.06215], [10.31075, 2.06215, 0.0], [8.2486, 0.0, 4.1243], [8.2486, 2.06215, 6.18645], [10.31075, 0.0, 6.18645], [10.31075, 2.06215, 4.1243], [8.2486, 0.0, 8.2486], [8.2486, 2.06215, 10.31075], [10.31075, 0.0, 10.31075], [10.31075, 2.06215, 8.2486], [8.2486, 4.1243, 0.0], [8.2486, 6.18645, 2.06215], [10.31075, 4.1243, 2.06215], [10.31075, 6.18645, 0.0], [8.2486, 4.1243, 4.1243], [8.2486, 6.18645, 6.18645], [10.31075, 4.1243, 6.18645], [10.31075, 6.18645, 4.1243], [8.2486, 4.1243, 8.2486], [8.2486, 6.18645, 10.31075], [10.31075, 4.1243, 10.31075], [10.31075, 6.18645, 8.2486], [8.2486, 8.2486, 0.0], [8.2486, 10.31075, 2.06215], [10.31075, 8.2486, 2.06215], [10.31075, 10.31075, 0.0], [8.2486, 8.2486, 4.1243], [8.2486, 10.31075, 6.18645], [10.31075, 8.2486, 6.18645], [10.31075, 10.31075, 4.1243], [8.2486, 8.2486, 8.2486], [8.2486, 10.31075, 10.31075], [10.31075, 8.2486, 10.31075], [10.31075, 10.31075, 8.2486]]}}, {"cell": "grain with one Tl", "site": "in place of one Au, 12 neighbours at 2.97 Å and the next at 4.12", "energy_from_the_grain_eV": 0.0, "k_mesh": [6, 6, 6], "energy_eV": -1419953.008599723, "stress_GPa": [[-0.5623, -0.0, -0.0], [-0.0, -0.5623, -0.0], [-0.0, -0.0, -0.5623]], "total_site_moment_bohr_magnetons": 0.0, "start_made_by": "relaxation in the learned potential PET-OMat", "start_angstrom": {"symbols": ["Tl", "Au", "Au", "Au", "Au", "Au", "Au", "Au", "Au", "Au", "Au", "Au", "Au", "Au", "Au", "Au", "Au", "Au", "Au", "Au", "Au", "Au", "Au", "Au", "Au", "Au", "Au", "Au", "Au", "Au", "Au", "Au", "Au", "Au", "Au", "Au", "Au", "Au", "Au", "Au", "Au", "Au", "Au", "Au", "Au", "Au", "Au", "Au", "Au", "Au", "Au", "Au", "Au", "Au", "Au", "Au", "Au", "Au", "Au", "Au", "Au", "Au", "Au", "Au", "Au", "Au", "Au", "Au", "Au", "Au", "Au", "Au", "Au", "Au", "Au", "Au", "Au", "Au", "Au", "Au", "Au", "Au", "Au", "Au", "Au", "Au", "Au", "Au", "Au", "Au", "Au", "Au", "Au", "Au", "Au", "Au", "Au", "Au", "Au", "Au", "Au", "Au", "Au", "Au", "Au", "Au", "Au", "Au"], "cell": [[12.3729, 0.0, 0.0], [0.0, 12.3729, 0.0], [0.0, 0.0, 12.3729]], "positions": [[0.001142, 0.002503, 0.005775], [0.001142, 2.10396, 2.107232], [2.102598, 0.002503, 2.107232], [2.102598, 2.10396, 0.005775], [0.001142, 0.002503, 4.125164], [0.001142, 2.062223, 6.192225], [2.060861, 0.002503, 6.192225], [2.069546, 2.070908, 4.14049], [0.001142, 0.002503, 8.259286], [0.001142, 2.10396, 10.277219], [2.102598, 0.002503, 10.277219], [2.069546, 2.070908, 8.243961], [0.001142, 4.121892, 0.005775], [0.001142, 6.188953, 2.065495], [2.069546, 4.137218, 2.07418], [2.060861, 6.188953, 0.005775], [0.001142, 4.146922, 4.150194], [0.001142, 6.188953, 6.192225], [2.068307, 4.128247, 6.192225], [2.068307, 6.188953, 4.131519], [0.001142, 4.146922, 8.234256], [0.001142, 6.188953, 10.318955], [2.069546, 4.137218, 10.31027], [2.068307, 6.188953, 8.252931], [0.001142, 8.256014, 0.005775], [0.001142, 10.273947, 2.107232], [2.069546, 8.240689, 2.07418], [2.102598, 10.273947, 0.005775], [0.001142, 8.230984, 4.150194], [0.001142, 10.315683, 6.192225], [2.068307, 8.249659, 6.192225], [2.069546, 10.306998, 4.14049], [0.001142, 8.230984, 8.234256], [0.001142, 10.273947, 10.277219], [2.069546, 8.240689, 10.31027], [2.069546, 10.306998, 8.243961], [4.120531, 0.002503, 0.005775], [4.135856, 2.070908, 2.07418], [6.187592, 0.002503, 2.065495], [6.187592, 2.062223, 0.005775], [4.145561, 0.002503, 4.150194], [4.126885, 2.069668, 6.192225], [6.187592, 0.002503, 6.192225], [6.187592, 2.069668, 4.131519], [4.145561, 0.002503, 8.234256], [4.135856, 2.070908, 10.31027], [6.187592, 0.002503, 10.318955], [6.187592, 2.069668, 8.252931], [4.145561, 4.146922, 0.005775], [4.126885, 6.188953, 2.07294], [6.187592, 4.128247, 2.07294], [6.187592, 6.188953, 0.005775], [4.128064, 4.129425, 4.132697], [4.127784, 6.188953, 6.192225], [6.187592, 4.129146, 6.192225], [6.187592, 6.188953, 4.132418], [4.128064, 4.129425, 8.251753], [4.126885, 6.188953, 10.31151], [6.187592, 4.128247, 10.31151], [6.187592, 6.188953, 8.252032], [4.145561, 8.230984, 0.005775], [4.135856, 10.306998, 2.07418], [6.187592, 8.249659, 2.07294], [6.187592, 10.315683, 0.005775], [4.128064, 8.248481, 4.132697], [4.126885, 10.308238, 6.192225], [6.187592, 8.24876, 6.192225], [6.187592, 10.308238, 4.131519], [4.128064, 8.248481, 8.251753], [4.135856, 10.306998, 10.31027], [6.187592, 8.249659, 10.31151], [6.187592, 10.308238, 8.252931], [8.254653, 0.002503, 0.005775], [8.239327, 2.070908, 2.07418], [10.272585, 0.002503, 2.107232], [10.272585, 2.10396, 0.005775], [8.229623, 0.002503, 4.150194], [8.248298, 2.069668, 6.192225], [10.314322, 0.002503, 6.192225], [10.305637, 2.070908, 4.14049], [8.229623, 0.002503, 8.234256], [8.239327, 2.070908, 10.31027], [10.272585, 0.002503, 10.277219], [10.305637, 2.070908, 8.243961], [8.229623, 4.146922, 0.005775], [8.248298, 6.188953, 2.07294], [10.305637, 4.137218, 2.07418], [10.314322, 6.188953, 0.005775], [8.247119, 4.129425, 4.132697], [8.247399, 6.188953, 6.192225], [10.306876, 4.128247, 6.192225], [10.306876, 6.188953, 4.131519], [8.247119, 4.129425, 8.251753], [8.248298, 6.188953, 10.31151], [10.305637, 4.137218, 10.31027], [10.306876, 6.188953, 8.252931], [8.229623, 8.230984, 0.005775], [8.239327, 10.306998, 2.07418], [10.305637, 8.240689, 2.07418], [10.272585, 10.273947, 0.005775], [8.247119, 8.248481, 4.132697], [8.248298, 10.308238, 6.192225], [10.306876, 8.249659, 6.192225], [10.305637, 10.306998, 4.14049], [8.247119, 8.248481, 8.251753], [8.239327, 10.306998, 10.31027], [10.305637, 8.240689, 10.31027], [10.305637, 10.306998, 8.243961]]}, "relaxed_by_dft_angstrom": {"symbols": ["Tl", "Au", "Au", "Au", "Au", "Au", "Au", "Au", "Au", "Au", "Au", "Au", "Au", "Au", "Au", "Au", "Au", "Au", "Au", "Au", "Au", "Au", "Au", "Au", "Au", "Au", "Au", "Au", "Au", "Au", "Au", "Au", "Au", "Au", "Au", "Au", "Au", "Au", "Au", "Au", "Au", "Au", "Au", "Au", "Au", "Au", "Au", "Au", "Au", "Au", "Au", "Au", "Au", "Au", "Au", "Au", "Au", "Au", "Au", "Au", "Au", "Au", "Au", "Au", "Au", "Au", "Au", "Au", "Au", "Au", "Au", "Au", "Au", "Au", "Au", "Au", "Au", "Au", "Au", "Au", "Au", "Au", "Au", "Au", "Au", "Au", "Au", "Au", "Au", "Au", "Au", "Au", "Au", "Au", "Au", "Au", "Au", "Au", "Au", "Au", "Au", "Au", "Au", "Au", "Au", "Au", "Au", "Au"], "cell": [[12.3729, 0.0, 0.0], [0.0, 12.3729, 0.0], [0.0, 0.0, 12.3729]], "positions": [[0.001142, 0.002503, 0.005775], [0.001142, 2.10396, 2.107232], [2.102598, 0.002503, 2.107232], [2.102598, 2.10396, 0.005775], [0.001142, 0.002503, 4.125164], [0.001142, 2.062223, 6.192225], [2.060862, 0.002503, 6.192225], [2.069547, 2.070908, 4.14049], [0.001142, 0.002503, 8.259286], [0.001142, 2.10396, 10.277219], [2.102598, 0.002503, 10.277219], [2.069547, 2.070908, 8.243961], [0.001142, 4.121892, 0.005775], [0.001142, 6.188953, 2.065495], [2.069547, 4.137218, 2.07418], [2.060862, 6.188953, 0.005775], [0.001142, 4.146922, 4.150194], [0.001142, 6.188953, 6.192225], [2.068307, 4.128247, 6.192225], [2.068307, 6.188953, 4.131519], [0.001142, 4.146922, 8.234256], [0.001142, 6.188953, 10.318955], [2.069547, 4.137218, 10.31027], [2.068307, 6.188953, 8.252931], [0.001142, 8.256014, 0.005775], [0.001142, 10.273947, 2.107232], [2.069547, 8.240689, 2.07418], [2.102598, 10.273947, 0.005775], [0.001142, 8.230984, 4.150194], [0.001142, 10.315683, 6.192225], [2.068307, 8.249659, 6.192225], [2.069547, 10.306998, 4.14049], [0.001142, 8.230984, 8.234256], [0.001142, 10.273947, 10.277219], [2.069547, 8.240689, 10.31027], [2.069547, 10.306998, 8.243961], [4.120531, 0.002503, 0.005775], [4.135856, 2.070908, 2.07418], [6.187592, 0.002503, 2.065495], [6.187592, 2.062223, 0.005775], [4.145561, 0.002503, 4.150194], [4.126886, 2.069668, 6.192225], [6.187592, 0.002503, 6.192225], [6.187592, 2.069668, 4.131519], [4.145561, 0.002503, 8.234256], [4.135856, 2.070908, 10.31027], [6.187592, 0.002503, 10.318955], [6.187592, 2.069668, 8.252931], [4.145561, 4.146922, 0.005775], [4.126886, 6.188953, 2.07294], [6.187592, 4.128247, 2.07294], [6.187592, 6.188953, 0.005775], [4.128064, 4.129425, 4.132697], [4.127785, 6.188953, 6.192225], [6.187592, 4.129146, 6.192225], [6.187592, 6.188953, 4.132418], [4.128064, 4.129425, 8.251753], [4.126886, 6.188953, 10.31151], [6.187592, 4.128247, 10.31151], [6.187592, 6.188953, 8.252032], [4.145561, 8.230984, 0.005775], [4.135856, 10.306998, 2.07418], [6.187592, 8.249659, 2.07294], [6.187592, 10.315683, 0.005775], [4.128064, 8.248481, 4.132697], [4.126886, 10.308238, 6.192225], [6.187592, 8.24876, 6.192225], [6.187592, 10.308238, 4.131519], [4.128064, 8.248481, 8.251753], [4.135856, 10.306998, 10.31027], [6.187592, 8.249659, 10.31151], [6.187592, 10.308238, 8.252931], [8.254653, 0.002503, 0.005775], [8.239327, 2.070908, 2.07418], [10.272585, 0.002503, 2.107232], [10.272585, 2.10396, 0.005775], [8.229623, 0.002503, 4.150194], [8.248298, 2.069668, 6.192225], [10.314322, 0.002503, 6.192225], [10.305637, 2.070908, 4.14049], [8.229623, 0.002503, 8.234256], [8.239327, 2.070908, 10.31027], [10.272585, 0.002503, 10.277219], [10.305637, 2.070908, 8.243961], [8.229623, 4.146922, 0.005775], [8.248298, 6.188953, 2.07294], [10.305637, 4.137218, 2.07418], [10.314322, 6.188953, 0.005775], [8.24712, 4.129425, 4.132697], [8.247399, 6.188953, 6.192225], [10.306877, 4.128247, 6.192225], [10.306877, 6.188953, 4.131519], [8.24712, 4.129425, 8.251753], [8.248298, 6.188953, 10.31151], [10.305637, 4.137218, 10.31027], [10.306877, 6.188953, 8.252931], [8.229623, 8.230984, 0.005775], [8.239327, 10.306998, 2.07418], [10.305637, 8.240689, 2.07418], [10.272585, 10.273947, 0.005775], [8.24712, 8.248481, 4.132697], [8.248298, 10.308238, 6.192225], [10.306877, 8.249659, 6.192225], [10.305637, 10.306998, 4.14049], [8.24712, 8.248481, 8.251753], [8.239327, 10.306998, 10.31027], [10.305637, 8.240689, 10.31027], [10.305637, 10.306998, 8.243961]]}}, {"cell": "close-packed stack, pure, with no fault", "dft_version": "0.2.0", "k_mesh": [15, 15, 5], "energy_eV": -315924.10330173257, "stress_GPa": [[-0.015, 0.0, -0.0], [0.0, -0.015, -0.0], [-0.0, -0.0, -0.097]], "total_site_moment_bohr_magnetons": 0.0, "start_made_by": "the ideal lattice", "start_angstrom": {"symbols": ["Au", "Au", "Au", "Au", "Au", "Au", "Au", "Au", "Au", "Au", "Au", "Au", "Au", "Au", "Au", "Au", "Au", "Au", "Au", "Au", "Au", "Au", "Au", "Au"], "cell": [[5.832217, -0.0, -0.0], [2.916108, 5.050848, -0.0], [0.0, -0.0, 14.285955]], "positions": [[0.0, 0.0, 0.0], [1.458054, 2.525424, -0.0], [2.916108, -0.0, -0.0], [4.374163, 2.525424, -0.0], [1.458054, 0.841808, 2.380993], [2.916108, 3.367232, 2.380993], [4.374163, 0.841808, 2.380993], [5.832217, 3.367232, 2.380993], [2.916108, 1.683616, 4.761985], [4.374163, 4.20904, 4.761985], [5.832217, 1.683616, 4.761985], [7.290271, 4.20904, 4.761985], [4.374163, 2.525424, 7.142978], [2.916108, -0.0, 7.142978], [1.458054, 2.525424, 7.142978], [-0.0, -0.0, 7.142978], [5.832217, 3.367232, 9.52397], [4.374163, 0.841808, 9.52397], [2.916108, 3.367232, 9.52397], [1.458054, 0.841808, 9.52397], [7.290271, 4.20904, 11.904963], [5.832217, 1.683616, 11.904963], [4.374163, 4.20904, 11.904963], [2.916108, 1.683616, 11.904963]]}, "relaxed_by_dft_angstrom": {"symbols": ["Au", "Au", "Au", "Au", "Au", "Au", "Au", "Au", "Au", "Au", "Au", "Au", "Au", "Au", "Au", "Au", "Au", "Au", "Au", "Au", "Au", "Au", "Au", "Au"], "cell": [[5.832217, 0.0, 0.0], [2.916108, 5.050848, 0.0], [0.0, 0.0, 14.285955]], "positions": [[0.0, 0.0, 0.0], [1.458054, 2.525424, 0.0], [2.916109, 0.0, 0.0], [4.374163, 2.525424, 0.0], [1.458054, 0.841808, 2.380993], [2.916108, 3.367232, 2.380993], [4.374163, 0.841808, 2.380993], [5.832217, 3.367232, 2.380993], [2.916108, 1.683616, 4.761985], [4.374162, 4.20904, 4.761985], [5.832217, 1.683616, 4.761985], [7.290271, 4.20904, 4.761985], [4.374163, 2.525424, 7.142978], [2.916109, 0.0, 7.142978], [1.458054, 2.525424, 7.142978], [0.0, 0.0, 7.142978], [5.832217, 3.367232, 9.52397], [4.374163, 0.841808, 9.52397], [2.916108, 3.367232, 9.52397], [1.458054, 0.841808, 9.52397], [7.290271, 4.20904, 11.904963], [5.832217, 1.683616, 11.904963], [4.374162, 4.20904, 11.904963], [2.916108, 1.683616, 11.904963]]}}, {"cell": "close-packed stack, pure, with a fault", "dft_version": "0.2.0", "k_mesh": [15, 15, 5], "energy_eV": -315924.04367956345, "stress_GPa": [[0.1428, 0.0055, 0.0061], [0.0055, 0.1492, -0.0035], [0.0061, -0.0035, -0.6227]], "total_site_moment_bohr_magnetons": 0.0, "start_made_by": "the ideal lattice", "start_angstrom": {"symbols": ["Au", "Au", "Au", "Au", "Au", "Au", "Au", "Au", "Au", "Au", "Au", "Au", "Au", "Au", "Au", "Au", "Au", "Au", "Au", "Au", "Au", "Au", "Au", "Au"], "cell": [[5.832217, -0.0, -0.0], [2.916108, 5.050848, -0.0], [-1.458054, 0.841808, 14.285955]], "positions": [[0.0, 0.0, 0.0], [1.458054, 2.525424, -0.0], [2.916108, -0.0, -0.0], [4.374163, 2.525424, -0.0], [1.458054, 0.841808, 2.380993], [2.916108, 3.367232, 2.380993], [4.374163, 0.841808, 2.380993], [5.832217, 3.367232, 2.380993], [2.916108, 1.683616, 4.761985], [4.374163, 4.20904, 4.761985], [5.832217, 1.683616, 4.761985], [7.290271, 4.20904, 4.761985], [4.374163, 2.525424, 7.142978], [5.832217, 5.050848, 7.142978], [1.458054, 2.525424, 7.142978], [2.916108, 5.050848, 7.142978], [5.832217, 3.367232, 9.52397], [4.374163, 0.841808, 9.52397], [2.916108, 3.367232, 9.52397], [1.458054, 0.841808, 9.52397], [1.458054, 4.20904, 11.904963], [0.0, 1.683616, 11.904963], [4.374163, 4.20904, 11.904963], [2.916108, 1.683616, 11.904963]]}, "relaxed_by_dft_angstrom": {"symbols": ["Au", "Au", "Au", "Au", "Au", "Au", "Au", "Au", "Au", "Au", "Au", "Au", "Au", "Au", "Au", "Au", "Au", "Au", "Au", "Au", "Au", "Au", "Au", "Au"], "cell": [[5.832217, 0.0, 0.0], [2.916108, 5.050848, 0.0], [-1.458054, 0.841808, 14.285955]], "positions": [[-7.6e-05, 4.4e-05, 0.008715], [1.457978, 2.525468, 0.008715], [2.916033, 4.4e-05, 0.008715], [4.374087, 2.525468, 0.008715], [1.45807, 0.841799, 2.394103], [2.916124, 3.367223, 2.394103], [4.374178, 0.841799, 2.394103], [5.832232, 3.367223, 2.394103], [2.916099, 1.683621, 4.766628], [4.374153, 4.209045, 4.766628], [5.832208, 1.683621, 4.766628], [7.290262, 4.209045, 4.766628], [4.374172, 2.525419, 7.138335], [5.832226, 5.050843, 7.138335], [1.458063, 2.525419, 7.138335], [2.916117, 5.050843, 7.138335], [5.832201, 3.367241, 9.51086], [4.374147, 0.841817, 9.51086], [2.916093, 3.367241, 9.51086], [1.458039, 0.841817, 9.51086], [1.45813, 4.208996, 11.896248], [7.6e-05, 1.683572, 11.896248], [4.374238, 4.208996, 11.896248], [2.916184, 1.683572, 11.896248]]}}, {"cell": "close-packed stack, one Tl, with no fault", "k_mesh": [15, 15, 5], "energy_eV": -314218.740795735, "stress_GPa": [[0.1327, 0.0, -0.0], [0.0, 0.1327, -0.0], [-0.0, -0.0, -0.1528]], "total_site_moment_bohr_magnetons": 0.0, "start_made_by": "the ideal lattice", "start_angstrom": {"symbols": ["Tl", "Au", "Au", "Au", "Au", "Au", "Au", "Au", "Au", "Au", "Au", "Au", "Au", "Au", "Au", "Au", "Au", "Au", "Au", "Au", "Au", "Au", "Au", "Au"], "cell": [[5.864744, -0.0, -0.0], [2.932372, 5.079017, -0.0], [0.0, 0.0, 14.365629]], "positions": [[0.0, 0.0, 0.0], [1.466186, 2.539508, -0.0], [2.932372, -0.0, -0.0], [4.398558, 2.539508, -0.0], [1.466186, 0.846503, 2.394272], [2.932372, 3.386011, 2.394272], [4.398558, 0.846503, 2.394272], [5.864744, 3.386011, 2.394272], [2.932372, 1.693006, 4.788543], [4.398558, 4.232514, 4.788543], [5.864744, 1.693006, 4.788543], [7.33093, 4.232514, 4.788543], [4.398558, 2.539508, 7.182815], [2.932372, -0.0, 7.182815], [1.466186, 2.539508, 7.182815], [-0.0, -0.0, 7.182815], [5.864744, 3.386011, 9.577086], [4.398558, 0.846503, 9.577086], [2.932372, 3.386011, 9.577086], [1.466186, 0.846503, 9.577086], [7.33093, 4.232514, 11.971358], [5.864744, 1.693006, 11.971358], [4.398558, 4.232514, 11.971358], [2.932372, 1.693006, 11.971358]]}, "relaxed_by_dft_angstrom": {"symbols": ["Tl", "Au", "Au", "Au", "Au", "Au", "Au", "Au", "Au", "Au", "Au", "Au", "Au", "Au", "Au", "Au", "Au", "Au", "Au", "Au", "Au", "Au", "Au", "Au"], "cell": [[5.864744, 0.0, 0.0], [2.932372, 5.079017, 0.0], [0.0, 0.0, 14.365629]], "positions": [[0.0, -0.0, 0.0], [1.466186, 2.539508, 0.0], [2.932372, -0.0, 0.0], [4.398558, 2.539508, 0.0], [1.482521, 0.855934, 2.469598], [2.932372, 3.367149, 2.469598], [4.382223, 0.855934, 2.469598], [5.864744, 3.386011, 2.390594], [2.932372, 1.693006, 4.85158], [4.403884, 4.229439, 4.809676], [5.864744, 1.699156, 4.809676], [7.325604, 4.229439, 4.809676], [4.398558, 2.539508, 7.182815], [2.932372, -0.0, 7.182815], [1.466186, 2.539508, 7.182815], [0.0, -0.0, 7.182815], [5.864744, 3.386011, 9.514049], [4.393232, 0.849578, 9.555953], [2.932372, 3.379861, 9.555953], [1.471512, 0.849578, 9.555953], [7.314595, 4.223083, 11.896031], [5.864744, 1.711868, 11.896031], [4.414893, 4.223083, 11.896031], [2.932372, 1.693006, 11.975036]]}}, {"cell": "close-packed stack, one Tl in layer 1 from a fault", "k_mesh": [15, 15, 5], "energy_eV": -314218.7508900093, "stress_GPa": [[0.2649, 0.0028, 0.0211], [0.0028, 0.2681, -0.0122], [0.0211, -0.0122, -0.3482]], "total_site_moment_bohr_magnetons": 0.0, "start_made_by": "the ideal lattice", "start_angstrom": {"symbols": ["Tl", "Au", "Au", "Au", "Au", "Au", "Au", "Au", "Au", "Au", "Au", "Au", "Au", "Au", "Au", "Au", "Au", "Au", "Au", "Au", "Au", "Au", "Au", "Au"], "cell": [[5.864744, -0.0, -0.0], [2.932372, 5.079017, -0.0], [-1.466186, 0.846503, 14.365629]], "positions": [[0.0, 0.0, 0.0], [1.466186, 2.539508, -0.0], [2.932372, -0.0, -0.0], [4.398558, 2.539508, -0.0], [1.466186, 0.846503, 2.394272], [2.932372, 3.386011, 2.394272], [4.398558, 0.846503, 2.394272], [5.864744, 3.386011, 2.394272], [2.932372, 1.693006, 4.788543], [4.398558, 4.232514, 4.788543], [5.864744, 1.693006, 4.788543], [7.33093, 4.232514, 4.788543], [4.398558, 2.539508, 7.182815], [5.864744, 5.079017, 7.182815], [1.466186, 2.539508, 7.182815], [2.932372, 5.079017, 7.182815], [5.864744, 3.386011, 9.577086], [4.398558, 0.846503, 9.577086], [2.932372, 3.386011, 9.577086], [1.466186, 0.846503, 9.577086], [1.466186, 4.232514, 11.971358], [0.0, 1.693006, 11.971358], [4.398558, 4.232514, 11.971358], [2.932372, 1.693006, 11.971358]]}, "relaxed_by_dft_angstrom": {"symbols": ["Tl", "Au", "Au", "Au", "Au", "Au", "Au", "Au", "Au", "Au", "Au", "Au", "Au", "Au", "Au", "Au", "Au", "Au", "Au", "Au", "Au", "Au", "Au", "Au"], "cell": [[5.864744, 0.0, 0.0], [2.932372, 5.079017, 0.0], [-1.466186, 0.846503, 14.365629]], "positions": [[0.000818, -0.000472, -0.004998], [1.477297, 2.533094, 0.006502], [2.933301, 0.011217, 0.010044], [4.389309, 2.533095, 0.010044], [1.481728, 0.854177, 2.4721], [2.933496, 3.368714, 2.4721], [4.38413, 0.854833, 2.475257], [5.865654, 3.385486, 2.39482], [2.930459, 1.69411, 4.857954], [4.403847, 4.229461, 4.811446], [5.865635, 1.700078, 4.809062], [7.325251, 4.228206, 4.809062], [4.403287, 2.540363, 7.181613], [5.866368, 5.074494, 7.181613], [1.460628, 2.542717, 7.187751], [2.929959, 5.08041, 7.173225], [5.855253, 3.391491, 9.541197], [4.397569, 0.847074, 9.544047], [2.939983, 3.390753, 9.534936], [1.465885, 0.837541, 9.534936], [1.466806, 4.213483, 11.894049], [0.016791, 1.701984, 11.894049], [4.397954, 4.232863, 11.96849], [2.915009, 1.70303, 11.896997]]}}, {"cell": "close-packed stack, one Tl in layer 2 from a fault", "k_mesh": [15, 15, 5], "energy_eV": -314218.70605114405, "stress_GPa": [[0.2808, 0.0049, 0.0297], [0.0049, 0.2864, -0.0171], [0.0297, -0.0171, -0.4927]], "total_site_moment_bohr_magnetons": 0.0, "start_made_by": "the ideal lattice", "start_angstrom": {"symbols": ["Au", "Au", "Au", "Au", "Tl", "Au", "Au", "Au", "Au", "Au", "Au", "Au", "Au", "Au", "Au", "Au", "Au", "Au", "Au", "Au", "Au", "Au", "Au", "Au"], "cell": [[5.864744, -0.0, -0.0], [2.932372, 5.079017, -0.0], [-1.466186, 0.846503, 14.365629]], "positions": [[0.0, 0.0, 0.0], [1.466186, 2.539508, -0.0], [2.932372, -0.0, -0.0], [4.398558, 2.539508, -0.0], [1.466186, 0.846503, 2.394272], [2.932372, 3.386011, 2.394272], [4.398558, 0.846503, 2.394272], [5.864744, 3.386011, 2.394272], [2.932372, 1.693006, 4.788543], [4.398558, 4.232514, 4.788543], [5.864744, 1.693006, 4.788543], [7.33093, 4.232514, 4.788543], [4.398558, 2.539508, 7.182815], [5.864744, 5.079017, 7.182815], [1.466186, 2.539508, 7.182815], [2.932372, 5.079017, 7.182815], [5.864744, 3.386011, 9.577086], [4.398558, 0.846503, 9.577086], [2.932372, 3.386011, 9.577086], [1.466186, 0.846503, 9.577086], [1.466186, 4.232514, 11.971358], [0.0, 1.693006, 11.971358], [4.398558, 4.232514, 11.971358], [2.932372, 1.693006, 11.971358]]}, "relaxed_by_dft_angstrom": {"symbols": ["Au", "Au", "Au", "Au", "Tl", "Au", "Au", "Au", "Au", "Au", "Au", "Au", "Au", "Au", "Au", "Au", "Au", "Au", "Au", "Au", "Au", "Au", "Au", "Au"], "cell": [[5.864744, 0.0, 0.0], [2.932372, 5.079017, 0.0], [-1.466186, 0.846503, 14.365629]], "positions": [[-0.018862, -0.010208, -0.060097], [1.465595, 2.560947, -0.060097], [2.951151, -0.010842, -0.065721], [4.398674, 2.539441, 0.002955], [1.467477, 0.845757, 2.392034], [2.934313, 3.38489, 2.407769], [4.399487, 0.846947, 2.405852], [5.864824, 3.384984, 2.405852], [2.949315, 1.700667, 4.861152], [4.400394, 4.21401, 4.861152], [5.849125, 1.702023, 4.863076], [7.331079, 4.232428, 4.79172], [4.398091, 2.539778, 7.246112], [5.868814, 5.076667, 7.203109], [1.466406, 2.544719, 7.196781], [2.927969, 5.076221, 7.196781], [5.869451, 3.387586, 9.570927], [4.399548, 0.841639, 9.570927], [2.926111, 3.389626, 9.564935], [1.463832, 0.847862, 9.563449], [1.473101, 4.228522, 11.937349], [-0.001732, 1.694005, 11.94168], [4.390066, 4.227828, 11.929299], [2.932185, 1.702703, 11.929299]]}}, {"cell": "close-packed stack, one Tl in layer 3 from a fault", "k_mesh": [15, 15, 5], "energy_eV": -314218.6786594599, "stress_GPa": [[0.3079, 0.0053, 0.0294], [0.0053, 0.314, -0.017], [0.0294, -0.017, -0.6458]], "total_site_moment_bohr_magnetons": 0.0, "start_made_by": "the ideal lattice", "start_angstrom": {"symbols": ["Au", "Au", "Au", "Au", "Au", "Au", "Au", "Au", "Tl", "Au", "Au", "Au", "Au", "Au", "Au", "Au", "Au", "Au", "Au", "Au", "Au", "Au", "Au", "Au"], "cell": [[5.864744, -0.0, -0.0], [2.932372, 5.079017, -0.0], [-1.466186, 0.846503, 14.365629]], "positions": [[0.0, 0.0, 0.0], [1.466186, 2.539508, -0.0], [2.932372, -0.0, -0.0], [4.398558, 2.539508, -0.0], [1.466186, 0.846503, 2.394272], [2.932372, 3.386011, 2.394272], [4.398558, 0.846503, 2.394272], [5.864744, 3.386011, 2.394272], [2.932372, 1.693006, 4.788543], [4.398558, 4.232514, 4.788543], [5.864744, 1.693006, 4.788543], [7.33093, 4.232514, 4.788543], [4.398558, 2.539508, 7.182815], [5.864744, 5.079017, 7.182815], [1.466186, 2.539508, 7.182815], [2.932372, 5.079017, 7.182815], [5.864744, 3.386011, 9.577086], [4.398558, 0.846503, 9.577086], [2.932372, 3.386011, 9.577086], [1.466186, 0.846503, 9.577086], [1.466186, 4.232514, 11.971358], [0.0, 1.693006, 11.971358], [4.398558, 4.232514, 11.971358], [2.932372, 1.693006, 11.971358]]}, "relaxed_by_dft_angstrom": {"symbols": ["Au", "Au", "Au", "Au", "Au", "Au", "Au", "Au", "Tl", "Au", "Au", "Au", "Au", "Au", "Au", "Au", "Au", "Au", "Au", "Au", "Au", "Au", "Au", "Au"], "cell": [[5.864744, 0.0, 0.0], [2.932372, 5.079017, 0.0], [-1.466186, 0.846503, 14.365629]], "positions": [[0.00066, -0.000381, -0.060717], [1.464541, 2.540458, -0.013305], [2.933791, -0.004132, -0.007835], [4.402845, 2.540345, -0.007835], [1.448529, 0.837253, 2.334948], [2.931554, 3.405927, 2.334948], [4.416627, 0.836071, 2.333407], [5.865518, 3.385564, 2.406439], [2.932188, 1.693112, 4.790412], [4.398445, 4.232579, 4.790922], [5.864689, 1.692948, 4.792315], [7.330953, 4.23259, 4.792315], [4.415778, 2.548877, 7.248841], [5.865241, 5.05942, 7.248841], [1.44864, 2.549638, 7.251878], [2.932192, 5.079121, 7.177987], [5.861381, 3.387953, 9.63269], [4.402319, 0.844331, 9.586034], [2.933309, 3.392559, 9.583736], [1.460984, 0.842417, 9.583736], [1.471402, 4.230093, 11.962547], [0.004705, 1.689699, 11.962547], [4.393236, 4.235587, 11.976003], [2.926886, 1.696173, 11.95544]]}}], "run_times": ["r²SCAN equation of state in the DFT code (1 atoms): 14 s on 16 vCPUs (Intel Xeon).", "vibrations with the learned potential PET-OMat (108 atoms): 68 s on 16 vCPUs (Intel Xeon).", "search for sites, and vibrations, with the learned potential PET-OMat (108 atoms): 95 s on 16 vCPUs (AMD EPYC).", "r²SCAN relaxation, 4 runs (24 to 108 atoms): 36 to 155 s each on 16 vCPUs (AMD EPYC).", "r²SCAN relaxation, 4 runs (24 atoms): 57 to 415 s each on 60 vCPUs (AMD EPYC).", "search for states of lower symmetry with the learned potential PET-OMat (24 atoms): 15 s on 16 vCPUs (Intel Xeon)."]}